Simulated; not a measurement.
{"fragment": "N2H4", "formula": "H4N2", "covered_by": "acac*, 3 in the cell, or 1.7 a nm²", "abbreviations": {"acac": "acetylacetonate, C5H7O2"}, "face": "Rh(211)", "about": "Part of a network of reactions for the thermal atomic layer deposition of Rh on itself. The slab was cut from the crystal at rev-vdW-DF2's lattice (a = 3.811 Å), and is 8.4 Å thick, with its lowest 50% of atoms held. It has (111) terraces three atoms wide, between (100) steps. In rev-vdW-DF2's tests of this slab with Cl, CO and an adatom, a finer k-mesh than the energies' moved an energy of adsorption by up to 0.02 eV (1.3%), a wider cell (where the site was the same) by 0.006 eV (0.4%), and more held layers by 0.03 eV (1.7%), where the percentages are of those energies' mean size. The clean slab has no moment in rev-vdW-DF2, but r²SCAN+rVV10 has a magnetic state that is 2 meV an atom lower, which isn't used.", "method": "Plane-wave PAW DFT in our DFT code. rev-vdW-DF2 made the structures and vibrations, from starts that learned potentials proposed, and r²SCAN+rVV10, optB88-vdW and RPBE are single points on those structures. optB88-vdW is close kin to rev-vdW-DF2, so their agreement shows little. RPBE has no dispersion, so it binds large fragments too weakly, to the slab and to each other. A star marks what is adsorbed. Energies are electronic, with no zero-point energy unless they say so. PET-MAD ran with D3 dispersion. The slab is Rh120, with its lowest 60 atoms held, in a cell of 1.78 nm² by 25 Å, with a dipole correction. Its k-mesh is 2×2 shifted for structures and 2×2 shifted for energies, which are extrapolated from a Gaussian smearing of 0.2 eV. Each energy had a search for lower electronic states. rev-vdW-DF2's also tested for a magnet, and the other methods have spin only where it found one. In a bond or a structure the slab's atoms are marked (s) and the layer's (l), and z is from the slab's highest atom under the layer alone. Atoms count as bonded within 1.22 times the sum of their covalent radii plus 0.1 Å, and hollows of different stacking aren't told apart. Wavenumbers are with the slab held still, so by the reduced mass the stretch of a bond to one of its atoms is too low, by up to about half where that atom is much the lighter. The layer is held still too, so the stretch of a heavy atom's bond to one of its light atoms can be several times too low. The layer's copies are spectators, and whatever the equation names is added to them. Every structure has that same count, which stay whole on the slab but are arranged anew, and its energy is taken against the layer alone, as its own search arranged it, which needn't be the lowest way. What is added can squeeze the spectators into the rest of a small cell, which can cost more than on a wide face at this coverage. Only a metal atom that is added, bare or in a complex, may bond to spectators, and not if one of its ligands is their like. Any other bond to one counts as another species, and so as another step. Whether such a layer would form, or last at a process's temperature, isn't tested here.", "the_layer_alone_in_rev-vdW-DF2": {"copies_by_their_bonds": {"C to 1 Rh (×2); O to 1 Rh (×2)": 2, "C to 1 Rh (×3); O to 1 Rh (×2)": 1}}, "known_errors": ["Against 9 binding energies of H, O and small molecules on Ru, Rh and Ir, derived from measurements, the mean absolute error was 0.33 eV (29% of the mean size) in rev-vdW-DF2, 0.49 (43%) in r²SCAN+rVV10, 0.33 (29%) in optB88-vdW and 0.29 (25%) in RPBE. In rev-vdW-DF2, all of them were too strong. RPBE's error is mostly that of NH₃ and two alkanes, which it binds too weakly or not at all. In rev-vdW-DF2, 7 differences between them of over 0.2 eV (0.61 on average) were 25% off, and 100% had the right sign. So rev-vdW-DF2 missed our pass mark (0.2 eV and 25%, with differences under 50% off and 85% right in sign). Trends between faces are barely tested. No measured case had a halogen, a precursor or a large ligand, or was on Mo or a compound.", "That check is of clean faces. Among spectators only two values were checked, water's binding among O on Ru and CO's barrier to burning among O on Rh (with 0.44 of a layer, against the measured 0.5), and the mean absolute error was 0.18 eV (20% of the mean size) in rev-vdW-DF2, 0.33 (37%) in r²SCAN+rVV10, 0.18 (21%) in optB88-vdW and 0.27 (30%) in RPBE. These are too few for a pass.", "A lower arrangement may exist. A fragment that is no step's reactant has seldom had such a start.", "Of 161 random states and tops on covered faces, a search twice as long from another seed found one lower by over 0.1 eV for 29 (18%), by 1.12 eV at most, and only a higher one for 25. It found one for 1 of the 2 that had none.", "In 14 random cases with no spin in the narrower cells, VASP's r²SCAN+rVV10 gave the saddles' heights over their two ends within 0.008 eV of this program's on average (1.0% of their mean size), and 0.04 eV at worst."], "search": "The learned potential PET-MAD relaxed 66 starts, and then 32 changes to the lowest. Another learned potential relaxed the lowest again. DFT relaxed 4 of the proposed structures.", "reaction": "N2H4(g) → N2H4*", "its_energy_eV": {"covered": {"rev-vdW-DF2": -1.85, "r²SCAN+rVV10": -2.06, "optB88-vdW": -1.82, "RPBE": -0.78, "range": "1.28 eV, 79% of their mean size (0.24 eV without RPBE)", "signs": "agree"}, "clean": {"rev-vdW-DF2": -1.78, "r²SCAN+rVV10": -1.97, "optB88-vdW": -1.76, "RPBE": -0.93}}, "rise_from_the_clean_face_eV": {"rev-vdW-DF2": -0.07, "r²SCAN+rVV10": -0.09, "optB88-vdW": -0.07, "RPBE": 0.15, "range": "0.24 eV, of values near zero (0.02 eV without RPBE)", "signs": "differ, but only by RPBE's"}, "in_rev-vdW-DF2": {"bonded": "N to 1 Rh (×2)", "bonded_on_the_clean_face": "N to 1 Rh (×2)", "bonds_to_the_slab_Å": {"N1–Rh(s)": [2.13], "N4–Rh(s)": [2.15]}, "own_bonds_Å": {"N1–H2": 1.03, "N1–H3": 1.03, "N1–N4": 1.48, "N4–H5": 1.03, "N4–H6": 1.04}, "bader_charge_e": 0.31, "bader_charges_e": {"N1": -0.66, "H2": 0.41, "H3": 0.41, "N4": -0.69, "H5": 0.38, "H6": 0.46}, "work_function_eV": {"the_layer_alone": 4.52, "with_it": 4.08}, "wavenumbers_cm-1": "119 173 222 325 425 538 586 836 1061 1112 1156 1366 1514 1544 3101 3297 3375 3390", "to_the_nearest_spectators_Å": ["H6–O(l) 1.84", "H2–H(l) 2.94", "H3–H(l) 3.13"], "structure_Å": "N1 0.00 0.00 1.37; H2 0.05 -0.88 1.90; H3 -0.90 0.47 1.55; N4 1.11 0.87 1.79; H5 0.77 1.60 2.43; H6 1.80 0.24 2.26; Rh(s) 0.23 -0.25 -0.73; Rh(s) 2.04 1.52 -0.04; O(l) 2.47 -1.46 2.08; H(l) -1.10 -3.59 1.91; H(l) -3.00 2.77 1.85"}, "notes": ["Some of the clean face's values are from a cell of another width."], "run_times": ["a search for a fragment's layers with the learned potential PET-MAD (260 atoms): 11,988 s on 16 vCPUs (AMD EPYC).", "anneals by molecular dynamics, and relaxations with a learned potential, and not DFT (162 atoms): 139 s on one shared H100.", "relaxations with a learned potential, and not DFT, 2 runs (162 to 168 atoms): 2 to 3 s each on one shared H100.", "rev-vdW-DF2 relaxation of a slab in our DFT code, 8 runs (162 to 168 atoms): 449 to 1,946 s each on 16 vCPUs (AMD EPYC, Intel Xeon).", "rev-vdW-DF2 single point on a slab in our DFT code, with a search for lower electronic states, 4 runs (162 to 168 atoms): 250 to 531 s each on 16 vCPUs (AMD EPYC, Intel Xeon).", "a search for a fragment's poses with the learned potential PET-MAD (126 atoms): 381 s on 16 vCPUs (AMD EPYC).", "a search for a fragment's poses among spectators with the learned potential PET-MAD (168 atoms): 777 s on 16 vCPUs (Intel Xeon).", "r²SCAN+rVV10 single point on a slab in our DFT code, with a search for lower electronic states, 2 runs (162 to 168 atoms): 286 to 430 s each on 16 vCPUs (AMD EPYC).", "optB88-vdW single point on a slab in our DFT code, with a search for lower electronic states, 2 runs (162 to 168 atoms): 106 to 201 s each on 16 vCPUs (AMD EPYC, Intel Xeon).", "RPBE single point on a slab in our DFT code, with a search for lower electronic states, 2 runs (162 to 168 atoms): 80 to 128 s each on 16 vCPUs (AMD EPYC, Intel Xeon).", "rev-vdW-DF2 force constants of an adsorbate by finite differences in our DFT code (168 atoms): 1,746 s on 16 vCPUs (AMD EPYC)."]}